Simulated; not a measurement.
{"formula": "In3PTe3", "space_group": "Pmn2_1", "property": "effective masses", "method": {"name": "r²SCAN+rVV10 without spin–orbit coupling or phonons, as the bare bands' conductivity masses, averaged over each edge's carriers at 300 K", "program": "The DFT code and BoltzTraP2 26.3.1"}, "notes": ["A carrier's mass is the harmonic mean over directions.", "The distance to the next band is the least at one k-point, among the states within 0.1 eV of the edge.", "Spin–orbit coupling on its heavy atoms can change the masses markedly.", "Values are capped at 50 mₑ. A heavier mass is only rough, and the interpolation's noise can make it far too light.", "The remaining notes are on the crystal's structure and ground state.", "The ground state's two gaps alone don't show whether spin–orbit coupling has inverted the bands."], "caution": "Some of these results are doubtful; see the notes after them.", "values": {"electron_mass_mₑ": 0.11, "electron_masses_by_direction_mₑ": {"along a": 0.082, "along c": 0.13, "along b": 0.13}, "electron_density_of_states_mass_mₑ": 0.1, "effective_density_of_conduction_states_at_300_K_per_cm3": 7.9e+17, "conduction_bottom_at": "Γ", "distance_to_the_next_conduction_band_eV": 0.57, "hole_mass_mₑ": 0.52, "hole_masses_by_direction_mₑ": {"along a": 0.21, "along c": 0.95, "along b": "over 50"}, "hole_density_of_states_mass_mₑ": 1.3, "effective_density_of_valence_states_at_300_K_per_cm3": 3.9e+19, "valence_top_at": "Γ", "distance_to_the_next_valence_band_eV": 0.01}, "structure": {"cell": {"a": 4.305, "b": 17.345, "c": 6.123}, "sites": [["In", "2a", 0, 0.0549, 0], ["In", "2a", 0, 0.57, 0.0327], ["In", "2a", 0, 0.8169, 0.0387], ["P", "2a", 0, 0.9414, 0.2652], ["Te", "2a", 0, 0.1941, 0.2392], ["Te", "2a", 0, 0.4234, 0.2325], ["Te", "2a", 0, 0.6925, 0.3129]], "relaxed_in": "r²SCAN+rVV10", "starting_structure": "a calculated one, made by putting other elements into a structure from the Materials Project or the Crystallography Open Database and relaxing it with the learned potential PET-OMat"}, "ground_state": {"method": "r²SCAN+rVV10", "program": "dft", "energy_above_hull_meV_per_atom": 16, "magnetic_order": "none"}, "notes_on_the_results": {"notes": ["Holes, whose edge lies at Γ: 0.21 mₑ along a, 0.95 along c and 99 along b, with a harmonic mean of 0.52. Their density-of-states mass, with all bands and valleys, is 1.34 mₑ. At the edge's own wavevector, the next band lies 0.02 eV lower. Among the states within 0.1 eV of the edge, that vertical distance falls to about 0.01 eV.", "The gap of these bands, 0.23 eV, is well under HSE06's with spin–orbit coupling, 0.52, so a light band's mass is probably too light.", "The remaining notes are on the crystal's structure and ground state.", "In r²SCAN+rVV10, a gap as narrow as this crystal's is often half the real one, or less."], "on_the_method": {"known_error": "These bands' gap is far from HSE06's, which our tests don't cover, and a light band's mass can then be off by a factor of two or more."}}, "run_times": {"this_property": ["r²SCAN+rVV10 single point with band energies, 6 runs (14 atoms, 48 k-points): from 23 s (bands at 33 k-points) to 62 s (bands at 320 k-points) on 16 vCPUs (AMD EPYC), summing to 4.0 min.", "BoltzTraP2, band interpolation and Boltzmann transport (14 atoms, 4 bands, 536 irreducible k-points): 9 s on 4 vCPUs (AMD EPYC).", "Together these used 65 vCPU-minutes."]}}